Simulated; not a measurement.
{"formula": "Rb2SrZn2O4", "space_group": "C2/m", "property": "band gap", "method": {"name": "HSE06, without phonons or spin–orbit coupling, but for the values that name the coupling", "program": "dft", "known_error": "In our tests on 31 oxides and halides of Zn, Cd, Ga, In, Ge, Sn or Sb, HSE06's gap was nearly always narrower than the measured one, by 0.55 eV on average."}, "structure": {"cell": {"a": 13.839, "b": 3.567, "c": 6.848, "beta": 111.68}, "sites": [["Rb", "4i", 0.1249, 0, 0.538], ["Sr", "2a", 0, 0, 0], ["Zn", "4i", 0.3278, 0, 0.0326], ["O", "4i", 0.2068, 0, 0.131], ["O", "4i", 0.4683, 0, 0.2218]], "relaxed_in": "r²SCAN", "starting_structure": "a calculated one from the Alexandria database"}, "values": {"band_gap_eV": 3.32, "gap_type": "direct", "valence_top_at": "Γ", "conduction_bottom_at": "Γ", "least_direct_gap_eV": 3.32, "band_gap_with_spin_orbit_eV": 3.31}, "ground_state": {"method": "r²SCAN", "program": "dft", "energy_above_hull_meV_per_atom": 33, "band_gap_eV": 2.3, "magnetic_order": "none"}, "notes_on_the_results": {"notes": ["The gap with spin–orbit coupling is HSE06's, less the 0.01 eV that the coupling takes from the gap in r²SCAN on this structure."]}, "run_times": {"this_property": ["HSE06 single point with band energies (9 atoms, 80 k-points, bands at 5 k-points): 32 s on 16 vCPUs (Intel Xeon).", "r²SCAN+SOC single point with band energies (9 atoms, 60 k-points, with a search for the band edges over many further k-points): 12 s on 16 vCPUs (Intel Xeon).", "Together these used 12 vCPU-minutes.", "Of these, the runs added for a study of the band edges with spin–orbit coupling (methods run: r²SCAN+SOC) used 3.2 vCPU-minutes.", "A calculation may also rest on runs that weren't added for it."]}}